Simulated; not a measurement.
{"formula": "Sr6RuIr2O12", "space_group": "C2/m", "property": "magnetic moments under pressure", "method": {"name": "r²SCAN, from cells of slightly less and more volume with the shape and atoms relaxed, at 0 K", "program": "dft", "known_error": "In our tests of r²SCAN on three strongly magnetic metals, the net moment's fall with pressure was within 12% of the measured one in two of them, but three times too small in YFe₂, and in 29 crystals whose d ln m/d ln V was 1 or more, another meta-GGA found no magnetic order in half, and typically differed by a factor of two in the rest."}, "notes": ["The values leave out spin–orbit coupling.", "The remaining notes are on the crystal's structure and ground state.", "Without a U, r²SCAN can turn an insulating oxide or halide with moments into a metal.", "The magnetic orders were compared without spin–orbit coupling, which is strong on Ru and Ir, and can change which is lowest.", "r²SCAN can give a metal moments that are too large, or that the real one lacks, and can choose the wrong order."], "caution": "Some of these results are doubtful; see the notes after them.", "values": {"log_moment_slope_with_log_volume": null, "hydrostatic_bulk_modulus_GPa": 147}, "structure": {"cell": {"a": 16.554, "b": 5.518, "c": 6.918, "beta": 113.51}, "sites": [["Sr", "4i", 0.1188, 0, 0.7076], ["Sr", "4i", 0.2163, 0, 0.2921], ["Sr", "4i", 0.4511, 0, 0.7061], ["Ru", "2a", 0, 0, 0], ["Ir", "4i", 0.3343, 0, -0.0003], ["O", "4e", 0.25, 0.25, 0], ["O", "4i", 0.0536, 0, 0.3227], ["O", "4i", 0.2794, 0, 0.674], ["O", "4i", 0.3881, 0, 0.3254], ["O", "8j", 0.0825, 0.2485, 0.0002]], "relaxed_in": "r²SCAN", "starting_structure": "a calculated one from the Materials Project"}, "ground_state": {"method": "r²SCAN", "program": "dft", "energy_above_hull_meV_per_atom": 16, "magnetic_order": "ferromagnetic", "kind_of_order_is_decided_in_this_method": false}, "notes_on_the_results": {"notes": ["With 2% less and more volume (steps of 0.02 in ln V), and the shape and atoms relaxed, in the same magnetic order, the pressure changes by +3.07 and −2.80 GPa, which is a bulk modulus of 147 GPa. Each 1% of volume changes a by 0.31%, b by 0.30% and c by 0.38%, and the angles too.", "The integral of the spin density's size, which is 0.20 μB per atom, changes by −2.00% when squeezed and by +0.71% when stretched. Those make no single slope, as where the spin state changes. The squeezed side alone gives a d ln m/d ln V of 1.00 and the stretched side 0.35, and neither counts as a result.", "Its elastic constants didn't settle whether the structure is mechanically stable, and these results are for it with its symmetry kept.", "The remaining notes are on the crystal's structure and ground state.", "The magnetic order is undecided, since the lowest states are too close to rank with confidence."]}, "run_times": {"this_property": ["r²SCAN relaxation in a fixed cell, 7 runs (21 atoms, 315 k-points, spin-polarised): from 61 s (3 steps) to 99 s (5 steps) on 16 vCPUs (AMD EPYC), summing to 9.1 min."]}}